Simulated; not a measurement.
{"material": "amorphous Mg₀.₉Zr₀.₁O₁.₁ on 4H-SiC", "family": "amorphous insulators on GaN and silicon carbide", "design": {"channel": "4H-SiC", "host": "Mg", "guest": "Zr", "share": 0.1, "nitrogen": 0}, "what": "one cell of amorphous Mg₀.₉Zr₀.₁O₁.₁", "formula": "Mg54Zr6O66", "method": "Quenched from the melt with the learned potential PET-MAD, which also gave the vibrations, and relaxed with its cell in r²SCAN (our DFT code). The gap with vibrations is from one snapshot, so its difference from the gap at rest is noisy. A gap is at Γ. It passes over one filled level for every 20 anions, and up to as many empty ones that are spread over fewer than ten atoms. The optical permittivity is from r²SCAN in VASP.", "check_against_measurements": {"summary": "Barriers for holes were compared with 18 photoemission values from three groups, mostly of simple oxides on GaN. A change of insulator within one group's values was 0.63 eV off, against 1.03 eV for predicting no change, but among the metal oxides alone it was hardly better than predicting no change. Barriers for electrons failed the same check (1.6 eV off, no better than no change), and oxynitrides, the interface's own dipole and the other properties are unchecked.", "properties": {"barrier for holes": {"bar": "missed, with an error in a change of 0.63 eV, where 0.5 was allowed and predicting no change gives 1.03", "least_change_taken_as_resolved": "0.65 eV"}}, "failed": {"barrier for electrons": "an error in a change of 1.63 eV, against a bar of 0.50 and 1.60 for predicting no change"}}, "known_limit": "Against 12 measured cases on GaN and SiC, ten of this method's conduction edges were within about 0.8 eV, as often high as low. MgO's was about 3 eV too low, and that of an oxide of Al and Ti 1.5 eV too high. So a change in the barrier for electrons between insulators was no better than predicting none.", "caveats": ["By our own rule, a cell is partly crystallised if its cations' strongest Bragg peak is over half a perfect crystal's. Glassy ones have 0.15 to 0.4 of it, and some lie between.", "The hybrid's gaps of these glasses can miss those of real films by about 2 eV either way. Silica's is 9.9 eV against a measured 8.9 (Afanas'ev and Stesmans, 2000), and MgO's barriers on GaN are 2.3 eV for holes and 0.1 for electrons, against a measured 1.2 and 2.8 (Supardan and colleagues, 2019)."], "quench_ps": 14.4, "partly_crystallised": false, "density_g_cm3": 3.201, "optical_permittivity_zz": 3.031, "gap_ev": {"r2scan": 3.574, "hse06": 4.531, "dielectric_dependent_pbe0": 6.002, "dielectric_dependent_pbe0_with_vibrations": 5.64}, "cations": {"Mg": {"anions_around": 4.574, "median_bond_angstrom": 2.023}, "Zr": {"anions_around": 5.667, "median_bond_angstrom": 2.093}}, "largest_force_left_ev_angstrom": 0.018, "structure_from_learned_potential": {"lattice_angstrom": [[11.506, 0.0, 0.0], [0.0, 11.506, 0.0], [0.0, 0.0, 11.506]], "sites_fractional": [["Mg", 0.3384, 0.5893, 0.3748], ["O", 0.9565, 0.9121, 0.476], ["Mg", 0.7833, 0.4586, 0.1915], ["O", 0.4093, 0.4148, 0.1346], ["Mg", 0.1582, 0.7054, 0.2274], ["Mg", 0.9406, 0.7871, 0.025], ["Mg", 0.9754, 0.2654, 0.6099], ["Mg", 0.8641, 0.2798, 0.0445], ["Mg", 0.5774, 0.4215, 0.4685], ["O", 0.3558, 0.1553, 0.289], ["O", 0.4232, 0.4289, 0.3764], ["O", 0.4738, 0.4518, 0.614], ["Mg", 0.8105, 0.4101, 0.4214], ["Mg", 0.298, 0.8618, 0.4049], ["O", 0.4516, 0.6498, 0.2478], ["Mg", 0.7246, 0.7598, 0.6868], ["O", 0.2842, 0.2274, 0.5446], ["Mg", 0.6504, 0.6925, 0.1095], ["O", 0.584, 0.6583, 0.709], ["Mg", 0.123, 0.9648, 0.8275], ["O", 0.7939, 0.6947, 0.011], ["O", 0.3967, 0.9815, 0.0974], ["O", 0.2497, 0.6782, 0.0457], ["Mg", 0.7861, 0.8639, 0.4366], ["O", 0.9101, 0.502, 0.3051], ["O", 0.5152, 0.7273, 0.0034], ["Mg", 0.8831, 0.5392, 0.6295], ["O", 0.4371, 0.5136, 0.914], ["O", 0.6111, 0.001, 0.9411], ["O", 0.5886, 0.1517, 0.1836], ["O", 0.4791, 0.8783, 0.6629], ["Mg", 0.9789, 0.7479, 0.495], ["Mg", 0.4973, 0.2338, 0.8064], ["O", 0.453, 0.9377, 0.3791], ["O", 0.0301, 0.5974, 0.887], ["O", 0.2339, 0.8564, 0.2401], ["Mg", 0.3413, 0.3863, 0.5234], ["Mg", 0.2152, 0.7398, 0.8916], ["O", 0.2125, 0.0132, 0.6791], ["O", 0.0578, 0.8265, 0.9104], ["O", 0.9058, 0.4215, 0.773], ["O", 0.2277, 0.532, 0.7405], ["Mg", 0.5283, 0.4932, 0.2444], ["O", 0.7782, 0.1833, 0.9364], ["Mg", 0.096, 0.9884, 0.5599], ["Mg", 0.7897, 0.2787, 0.7929], ["O", 0.5239, 0.2725, 0.9711], ["Zr", 0.0098, 0.7499, 0.7564], ["Mg", 0.3306, 0.0651, 0.9561], ["O", 0.8367, 0.1709, 0.6653], ["Mg", 0.7127, 0.6385, 0.4399], ["O", 0.8486, 0.6697, 0.7651], ["Mg", 0.6287, 0.151, 0.0168], ["O", 0.1741, 0.1166, 0.8773], ["Mg", 0.9241, 0.664, 0.2607], ["Mg", 0.1105, 0.5632, 0.0459], ["Zr", 0.675, 0.1733, 0.5732], ["Zr", 0.2506, 0.1801, 0.7222], ["O", 0.2991, 0.2135, 0.0498], ["O", 0.5177, 0.1086, 0.5537], ["O", 0.9595, 0.4113, 0.5163], ["O", 0.602, 0.7708, 0.4664], ["O", 0.1965, 0.7694, 0.7246], ["Mg", 0.2285, 0.0319, 0.2565], ["Mg", 0.436, 0.2339, 0.1473], ["O", 0.6939, 0.2729, 0.4343], ["O", 0.9939, 0.9194, 0.7065], ["Mg", 0.9535, 0.0555, 0.1407], ["Mg", 0.1619, 0.1859, 0.4213], ["O", 0.2219, 0.5047, 0.4949], ["O", 0.0686, 0.0982, 0.2663], ["O", 0.64, 0.5205, 0.1136], ["Mg", 0.1443, 0.2317, 0.9934], ["Mg", 0.5618, 0.9739, 0.7789], ["O", 0.6063, 0.8626, 0.182], ["Mg", 0.2879, 0.3868, 0.2576], ["Mg", 0.5251, 0.7893, 0.3145], ["Mg", 0.4838, 0.7248, 0.5871], ["O", 0.867, 0.9396, 0.0508], ["O", 0.1602, 0.4073, 0.964], ["O", 0.735, 0.9258, 0.7526], ["O", 0.0243, 0.1414, 0.5093], ["Mg", 0.3293, 0.9062, 0.7356], ["O", 0.005, 0.2026, 0.0724], ["O", 0.8266, 0.0391, 0.2737], ["Mg", 0.9551, 0.0496, 0.3838], ["Mg", 0.3475, 0.362, 0.9733], ["O", 0.2232, 0.0112, 0.436], ["Mg", 0.7788, 0.9967, 0.9092], ["Mg", 0.8536, 0.9942, 0.6419], ["O", 0.7283, 0.4945, 0.5587], ["O", 0.3459, 0.3126, 0.7987], ["Zr", 0.0958, 0.4446, 0.8047], ["Mg", 0.2122, 0.6405, 0.6058], ["O", 0.2876, 0.8951, 0.9075], ["O", 0.7934, 0.7623, 0.294], ["O", 0.1059, 0.2891, 0.7201], ["O", 0.7244, 0.0041, 0.5187], ["O", 0.6759, 0.4961, 0.8618], ["O", 0.0346, 0.6374, 0.6157], ["O", 0.6707, 0.4974, 0.3423], ["O", 0.3342, 0.7174, 0.4942], ["Mg", 0.2951, 0.8467, 0.0797], ["Mg", 0.5288, 0.8922, 0.0344], ["Mg", 0.7688, 0.9024, 0.1906], ["O", 0.6343, 0.2818, 0.7139], ["Mg", 0.5567, 0.9407, 0.5185], ["O", 0.0215, 0.6848, 0.1296], ["Zr", 0.8361, 0.5561, 0.9119], ["O", 0.8333, 0.2908, 0.2187], ["O", 0.133, 0.3319, 0.3264], ["O", 0.8188, 0.7274, 0.542], ["O", 0.0587, 0.6745, 0.3711], ["O", 0.4149, 0.0839, 0.7982], ["Mg", 0.5755, 0.4306, 0.9883], ["Mg", 0.3768, 0.103, 0.4554], ["O", 0.8755, 0.4459, 0.0382], ["Mg", 0.5529, 0.6361, 0.8703], ["Mg", 0.009, 0.264, 0.2319], ["Mg", 0.7243, 0.1793, 0.2819], ["Mg", 0.4854, 0.0248, 0.2366], ["Mg", 0.6268, 0.4831, 0.6936], ["Mg", 0.402, 0.6048, 0.0755], ["Mg", 0.381, 0.4718, 0.7575], ["Zr", 0.0767, 0.4927, 0.3973], ["O", 0.2078, 0.5413, 0.2578]]}, "structure_after_r2scan": {"lattice_angstrom": [[11.435, -0.098, 0.236], [-0.098, 11.305, -0.066], [0.236, -0.066, 11.707]], "sites_fractional": [["Mg", 0.3416, 0.5897, 0.3737], ["O", 0.9487, 0.9179, 0.4803], ["Mg", 0.7904, 0.4664, 0.1949], ["O", 0.4124, 0.4113, 0.1337], ["Mg", 0.1626, 0.701, 0.214], ["Mg", 0.9312, 0.7885, 0.0275], ["Mg", 0.9773, 0.2687, 0.6052], ["Mg", 0.8695, 0.2883, 0.0425], ["Mg", 0.5777, 0.4208, 0.4678], ["O", 0.3371, 0.177, 0.2916], ["O", 0.4261, 0.4291, 0.3784], ["O", 0.4733, 0.4549, 0.6133], ["Mg", 0.8137, 0.4104, 0.4205], ["Mg", 0.2972, 0.8605, 0.4001], ["O", 0.4639, 0.6476, 0.2458], ["Mg", 0.7258, 0.7548, 0.6897], ["O", 0.2825, 0.2316, 0.5424], ["Mg", 0.6375, 0.6872, 0.1129], ["O", 0.582, 0.6535, 0.7165], ["Mg", 0.1237, 0.9642, 0.8208], ["O", 0.7828, 0.697, 0.0052], ["O", 0.4045, 0.9904, 0.0957], ["O", 0.2428, 0.677, 0.0502], ["Mg", 0.7808, 0.8619, 0.4454], ["O", 0.9141, 0.5089, 0.3077], ["O", 0.5064, 0.7268, 0.0103], ["Mg", 0.8826, 0.5415, 0.6249], ["O", 0.4324, 0.5083, 0.9181], ["O", 0.6197, 0.9998, 0.9395], ["O", 0.5893, 0.1531, 0.1836], ["O", 0.4862, 0.8729, 0.6687], ["Mg", 0.9824, 0.7542, 0.4977], ["Mg", 0.4992, 0.2269, 0.8117], ["O", 0.4561, 0.9427, 0.3792], ["O", 0.0327, 0.6039, 0.8819], ["O", 0.2458, 0.8537, 0.2366], ["Mg", 0.3386, 0.3943, 0.5264], ["Mg", 0.1955, 0.7394, 0.904], ["O", 0.2227, 0.0111, 0.6723], ["O", 0.0417, 0.8365, 0.908], ["O", 0.9055, 0.4221, 0.7724], ["O", 0.2302, 0.5249, 0.7307], ["Mg", 0.533, 0.4862, 0.2449], ["O", 0.7837, 0.19, 0.9357], ["Mg", 0.0998, 0.9957, 0.5577], ["Mg", 0.7894, 0.2781, 0.7906], ["O", 0.5199, 0.263, 0.9734], ["Zr", 0.0089, 0.7522, 0.7553], ["Mg", 0.3297, 0.064, 0.9528], ["O", 0.8356, 0.1722, 0.6609], ["Mg", 0.7148, 0.6361, 0.4389], ["O", 0.8468, 0.6635, 0.7642], ["Mg", 0.6334, 0.1513, 0.0172], ["O", 0.1748, 0.1182, 0.8682], ["Mg", 0.9276, 0.6752, 0.2701], ["Mg", 0.0687, 0.5477, 0.0419], ["Zr", 0.6737, 0.1747, 0.5729], ["Zr", 0.2524, 0.182, 0.7157], ["O", 0.2897, 0.2094, 0.0489], ["O", 0.5126, 0.1156, 0.5497], ["O", 0.9595, 0.4153, 0.5143], ["O", 0.6028, 0.7694, 0.4691], ["O", 0.1957, 0.7681, 0.7353], ["Mg", 0.2289, 0.0318, 0.2523], ["Mg", 0.4294, 0.2205, 0.1396], ["O", 0.6963, 0.271, 0.4336], ["O", 0.0002, 0.9214, 0.6988], ["Mg", 0.9503, 0.0554, 0.1429], ["Mg", 0.1686, 0.1908, 0.4135], ["O", 0.2206, 0.509, 0.4925], ["O", 0.0675, 0.0941, 0.2603], ["O", 0.6486, 0.5114, 0.1124], ["Mg", 0.1399, 0.2287, 0.9872], ["Mg", 0.572, 0.9668, 0.7824], ["O", 0.6027, 0.8665, 0.1847], ["Mg", 0.2944, 0.3742, 0.2639], ["Mg", 0.5298, 0.7868, 0.3222], ["Mg", 0.4866, 0.7171, 0.5924], ["O", 0.859, 0.942, 0.0574], ["O", 0.1533, 0.4045, 0.9566], ["O", 0.7451, 0.9197, 0.7561], ["O", 0.0285, 0.1457, 0.5034], ["Mg", 0.3359, 0.9088, 0.7428], ["O", 0.0024, 0.2014, 0.0725], ["O", 0.8239, 0.0438, 0.28], ["Mg", 0.9552, 0.0518, 0.3839], ["Mg", 0.3415, 0.3589, 0.974], ["O", 0.2229, 0.0114, 0.4296], ["Mg", 0.7882, 0.9944, 0.9099], ["Mg", 0.8565, 0.9943, 0.6384], ["O", 0.7267, 0.4918, 0.5568], ["O", 0.3498, 0.3069, 0.8003], ["Zr", 0.0941, 0.4431, 0.8013], ["Mg", 0.2141, 0.6432, 0.6073], ["O", 0.2808, 0.895, 0.9139], ["O", 0.7888, 0.7652, 0.2996], ["O", 0.105, 0.2863, 0.7157], ["O", 0.7175, 0.0016, 0.5295], ["O", 0.6724, 0.4898, 0.8651], ["O", 0.0371, 0.6442, 0.612], ["O", 0.6734, 0.4966, 0.341], ["O", 0.3408, 0.7208, 0.4939], ["Mg", 0.3077, 0.8437, 0.0763], ["Mg", 0.5376, 0.8931, 0.0348], ["Mg", 0.7656, 0.904, 0.1999], ["O", 0.6336, 0.283, 0.7159], ["Mg", 0.5485, 0.9423, 0.5229], ["O", 0.0138, 0.6893, 0.1297], ["Zr", 0.8295, 0.5564, 0.909], ["O", 0.8346, 0.2976, 0.214], ["O", 0.1279, 0.3347, 0.3237], ["O", 0.8197, 0.7216, 0.5426], ["O", 0.0642, 0.685, 0.3684], ["O", 0.4238, 0.0721, 0.8008], ["Mg", 0.5674, 0.4254, 0.9955], ["Mg", 0.3771, 0.1081, 0.4492], ["O", 0.8998, 0.4603, 0.0368], ["Mg", 0.5483, 0.6342, 0.8765], ["Mg", 0.0104, 0.2629, 0.2295], ["Mg", 0.7226, 0.1854, 0.2802], ["Mg", 0.5001, 0.0118, 0.2317], ["Mg", 0.6262, 0.4766, 0.6944], ["Mg", 0.3876, 0.5955, 0.0855], ["Mg", 0.382, 0.4705, 0.7607], ["Zr", 0.0805, 0.4988, 0.3946], ["O", 0.2185, 0.5413, 0.2609]]}, "run_times": ["r²SCAN and HSE06 on the channel's crystal in our DFT code (8 atoms): 8 s on 16 vCPUs (Intel Xeon).", "melt, quench and vibrations of the glass with PET-MAD, 6 runs (126 atoms): 2,578 to 4,205 s each on 4 vCPUs (AMD EPYC).", "r²SCAN relaxation of the glass in our DFT code, 6 runs (126 atoms): 123 to 286 s each on 16 vCPUs (AMD EPYC, Intel Xeon).", "levels of the glass in our DFT code, once with HSE06 and twice with dielectric-dependent PBE0, 6 runs (126 atoms): 261 to 493 s each on 16 vCPUs (AMD EPYC, Intel Xeon).", "melt and quench of the insulator on the channel with PET-MAD, 10 runs (298 atoms): 1,507 to 1,904 s each on 16 vCPUs (AMD EPYC).", "r²SCAN relaxation of the stack in our DFT code, 10 runs (394 atoms): 179 to 735 s each on 16 vCPUs (AMD EPYC, Intel Xeon)."]}